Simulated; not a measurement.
{"formula": "CrSn2V3(PO4)6", "space_group": "P1", "property": "orbital make-up of the electronic states", "method": {"name": "r²SCAN+U (U = 1 eV on Cr and 1 eV on V), with Löwdin's projections of the states", "program": "our DFT code", "known_error": "In our tests on eleven compounds of Cr to Ni, VASP's U, which acts on other orbitals than our DFT code's, gave the d states 1 to 9 points more of the valence edge, in one made the lowest empty state another band's, and moved the d states' centre up by up to 0.4 eV and the anion's p down by up to 0.6 in the five where those were compared, while another choice of orbitals often changes a share by 10 to 60% of itself."}, "notes": ["Our DFT code projects the states on free atoms' orbitals, made orthogonal by Löwdin's method, and our own script averages over energy, so counts and shares are approximate.", "A shell's centre is the mean energy of the middle 80% of its filled states, over all its element's atoms, and its marks are the means around their 10% and 90% points. Its count includes its share of the bonds, so a formally empty shell has one too.", "What a shell has below the lowest energy that is counted, as in the 2s bands of N, O and F, is left out, so its count can be short.", "Energies are from the valence-band top, and states are counted down to −12 eV, or −17 for Sn 5s. A shell may have gaps between its marks, so its centre is a mean and needn't be a level. Weight in a distant band can pull a mark far out, and the centre too.", "The U lowers the filled states of the shell that it acts on and raises the empty ones, so these figures depend on its size.", "The shares of the highest filled and the lowest empty state are means over any states that are degenerate with them. Those within 0.3 eV can differ, since a flatter band nearby can outweigh that state.", "The rest of the states lies in shells that aren't named, such as most elements' outer s, or in no orbital, as between the atoms. Most metals' empty p shells aren't projected on, so their neighbours' counts and shares take in part of that weight.", "These states are calculated without spin–orbit coupling, which would split Sn 5p.", "The remaining notes are on the crystal's structure and ground state.", "In our tests on oxides, the gap in r²SCAN with a U missed measured ones by 0.5 eV on average, and was about as often too wide as too narrow.", "r²SCAN+U can choose the wrong magnetic order, or give one to a crystal that really has none.", "With a U, an order of the d orbitals can distort a crystal far more than it really does."], "caution": "The crystal's structure or ground state is in some doubt; see the notes after the results.", "structure": {"cell": {"a": 8.318, "b": 8.329, "c": 8.984, "alpha": 62.65, "beta": 62.52, "gamma": 60.16}, "sites": [["Cr", "1a", 0, 0, 0], ["Sn", "1a", 0.3596, 0.3649, 0.9131], ["Sn", "1a", 0.8699, 0.8585, 0.4042], ["V", "1a", 0.1994, 0.202, 0.4017], ["V", "1a", 0.498, 0.4999, 0.5044], ["V", "1a", 0.7019, 0.6998, 0.9019], ["P", "1a", 0.0994, 0.8125, 0.7128], ["P", "1a", 0.3113, 0.5976, 0.2074], ["P", "1a", 0.3767, 0.1002, 0.7107], ["P", "1a", 0.5942, 0.8862, 0.2092], ["P", "1a", 0.8117, 0.3766, 0.7126], ["P", "1a", 0.8846, 0.3103, 0.2117], ["O", "1a", 0.0729, 0.2352, 0.2545], ["O", "1a", 0.1222, 0.82, 0.8686], ["O", "1a", 0.1447, 0.8007, 0.1802], ["O", "1a", 0.1475, 0.967, 0.5416], ["O", "1a", 0.1897, 0.1218, 0.8646], ["O", "1a", 0.2408, 0.4443, 0.239], ["O", "1a", 0.2573, 0.6121, 0.6857], ["O", "1a", 0.3366, 0.5644, 0.3806], ["O", "1a", 0.3386, 0.155, 0.5369], ["O", "1a", 0.443, 0.0783, 0.2418], ["O", "1a", 0.4432, 0.2594, 0.6844], ["O", "1a", 0.4927, 0.592, 0.0521], ["O", "1a", 0.5361, 0.904, 0.7365], ["O", "1a", 0.5597, 0.7201, 0.3813], ["O", "1a", 0.5873, 0.869, 0.0521], ["O", "1a", 0.6098, 0.4448, 0.6888], ["O", "1a", 0.7149, 0.3417, 0.3825], ["O", "1a", 0.7981, 0.8755, 0.1825], ["O", "1a", 0.8152, 0.5317, 0.7538], ["O", "1a", 0.8255, 0.1867, 0.8627], ["O", "1a", 0.8749, 0.4888, 0.0562], ["O", "1a", 0.8763, 0.1431, 0.185], ["O", "1a", 0.9003, 0.8174, 0.7473], ["O", "1a", 0.9645, 0.3566, 0.5356]], "relaxed_in": "r²SCAN+U (U = 1 eV on Cr and 1 eV on V)", "starting_structure": "a calculated one from the Materials Project"}, "values": {"filled_shells": {"Cr 3d": {"electrons_per_atom": 4.0, "centre_eV": -3.24, "lower_mark_eV": -7.2, "upper_mark_eV": -1.3}, "Sn 5s": {"electrons_per_atom": 1.8, "centre_eV": -4.36, "lower_mark_eV": -8.9, "upper_mark_eV": -1.4}, "Sn 5p": {"electrons_per_atom": 0.9, "centre_eV": -4.56, "lower_mark_eV": -8.4, "upper_mark_eV": -1.6}, "V 3d": {"electrons_per_atom": 2.9, "centre_eV": -3.72, "lower_mark_eV": -8.2, "upper_mark_eV": -0.1}, "P 3p": {"electrons_per_atom": 1.0, "centre_eV": -6.8, "lower_mark_eV": -8.2, "upper_mark_eV": -3.8}, "O 2p": {"electrons_per_atom": 5.0, "centre_eV": -4.62, "lower_mark_eV": -8.2, "upper_mark_eV": -2.1}}, "shares_within_0.3_eV_of_the_valence_band_top_percent": {"V 3d": 74, "O 2p": 21, "P 3p": 1, "Sn 5p": 1, "the rest": 2}, "shares_within_0.3_eV_of_the_conduction_band_bottom_percent": {"V 3d": 75, "O 2p": 20, "P 3p": 1, "Sn 5p": 1, "the rest": 3}, "shares_of_the_highest_filled_state_percent": {"V 3d": 70, "O 2p": 24, "Sn 5s": 1, "P 3p": 1, "Cr 3d": 1, "the rest": 2}, "shares_of_the_lowest_empty_state_percent": {"V 3d": 76, "O 2p": 18, "P 3p": 1, "Cr 3d": 1, "Sn 5p": 1, "the rest": 3}, "other_spins_edge_below_the_valence_band_top_eV": 1.39, "other_spins_edge_above_the_conduction_band_bottom_eV": 0.98, "top_and_bottom_have_opposite_spins": false}, "ground_state": {"method": "r²SCAN+U", "program": "our DFT code", "energy_above_hull_meV_per_atom": 54, "magnetic_order": "ferromagnetic", "kind_of_order_is_decided_in_this_method": false}, "notes_on_the_results": {"notes": ["The remaining notes are on the crystal's structure and ground state.", "The crystal's relaxation began in space group R3 with 36 atoms in the primitive cell, and didn't keep that symmetry.", "The magnetic order is undecided, since the lowest states are too close to rank with confidence.", "The electrons with a U may settle in several states, and this is the lowest that a search found in this cell."]}, "run_times": {"this_property": ["Our DFT code, r²SCAN+U single point with density of states (36 atoms, 100 k-points, 8×8×8 k-mesh for the density of states, spin-polarised): 16 min on 16 vCPUs (AMD EPYC)."]}}